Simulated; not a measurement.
{"formula": "Bi2S3", "space_group": "Pnma", "property": "relaxed structure and ground state", "method": {"name": "r²SCANh", "program": "dft", "in_general": "The crystal is relaxed with density functional theory in a plane-wave PAW code, using r²SCANh, a hybrid of r²SCAN with a tenth of exact exchange, with spin. DFT starts from a learned potential's guess (PET-MAD or PET-OMat) where that lies near the starting structure, and from the starting structure too where the guess goes far. A few collinear magnetic orders are tried wherever a moment survives, and the relaxation keeps the starting symmetry unless such an order lowers it. All this is at 0 K, for perfectly ordered crystals, without zero-point energy, spin–orbit coupling, a Hubbard U or long-range dispersion forces. Here r²SCAN relaxes each crystal first and searches its magnetic orders. r²SCANh then relaxes it again on a coarser k-mesh, and its energy is corrected to the usual mesh by the change that r²SCAN shows between the two. That leaves an error of about 2 meV per atom in an insulator, and up to 20 in a metal. Where both functionals give a crystal no moments and a gap of over 0.15 eV, and r²SCAN shows that the coarser mesh displaces its structure, that is corrected in the same way.", "caveats": ["Spin–orbit coupling, which is left out, may narrow this gap. In our tests on 266 insulators with bismuth, pooled over methods from PBE and r²SCAN to hybrids and G₀W₀, it took 0.45 eV off the gap in the median, and up to 1.7."]}, "structure": {"cell": {"a": 11.627, "b": 3.987, "c": 11.192}, "sites": [["Bi", "4c", 0.0213, 0.25, 0.1737], ["Bi", "4c", 0.3452, 0.25, 0.9669], ["S", "4c", 0.0478, 0.25, 0.628], ["S", "4c", 0.2102, 0.25, 0.3094], ["S", "4c", 0.3782, 0.25, 0.5568]], "relaxed_in": "r²SCANh", "starting_structure": "a measured one from the Crystallography Open Database", "before_relaxation": {"space_group": "Pnma", "cell": {"a": 11.354, "b": 3.991, "c": 11.188}, "sites": [["Bi", "4c", 0.0167, 0.25, 0.1744], ["Bi", "4c", 0.3408, 0.25, 0.9659], ["S", "4c", 0.0492, 0.25, 0.6287], ["S", "4c", 0.2171, 0.25, 0.308], ["S", "4c", 0.3752, 0.25, 0.5575]]}}, "values": {"volume_Å3_per_atom": 25.94, "density_g_per_cm3": 6.58, "formation_energy_eV_per_atom": -0.413, "band_gap_eV": 2.19, "least_direct_gap_eV": 2.21, "magnetic_order": "none"}, "measured": ["Measured at an unlisted temperature: a = 11.354 Å, b = 3.991 Å and c = 11.188 Å (Kyono and Kimata, American Mineralogist 89, 932, 2004; COD 9003474). The relaxed volume is 2.3% larger. In the measured cell, the relaxed fractional coordinates put every atom within 0.08 Å of its measured place."], "notes_on_the_results": {"notes": ["Relaxed Bi₂S₃: space group Pnma, 20 atoms in the primitive cell, 25.94 Å³ per atom, 6.58 g/cm³", "Neighbours: Bi1 has 6 S (3 at 2.66 to 2.67 and 3 at 3.07 to 3.09 Å) [1 more S at 3.62 Å]. Bi2 has 7 S (5 at 2.58 to 2.96 and 2 at 3.42 Å). S1 has 5 Bi (1 at 2.58, 2 at 2.96 and 2 at 3.09 Å). S2 has 3 Bi (1 at 2.67 and 2 at 2.74 Å). S3 has 5 Bi (2 at 2.66, 1 at 3.07 and 2 at 3.42 Å, the nearest two 97° apart). The shortest Bi–Bi distance is 3.99 Å.", "The strongest bonds, judged by their lengths, form layers, and the shortest contact between those is S–S at 3.39 Å.", "Formation energy: −0.413 eV per atom, from rhombohedral Bi (space group R-3m) and orthorhombic S₈ (space group Fddd).", "Magnetism: no moments.", "r²SCAN had relaxed the crystal to 26.06 Å³ per atom.", "Band gap (r²SCANh): 2.19 eV, indirect, from a point near k = (0.34, 0, 0.11) to a point near k = (0, 0, 0.3). At their nearest, the two edges' k-points lie 0.21 Å⁻¹ apart. The least direct gap is 2.21 eV, at a point near k = (0, 0, 0.22). Spin–orbit coupling, which is left out, may narrow this gap. In our tests on 266 insulators with bismuth, pooled over methods from PBE and r²SCAN to hybrids and G₀W₀, it took 0.45 eV off the gap in the median, and up to 1.7. On this structure r²SCAN's gap is 1.74 eV, and its least direct gap is 1.75 eV. Here k is in the reciprocal axes of the conventional cell."]}, "run_times": {"this_calculation": ["r²SCAN single point, 3 runs (20 atoms): from 29 s (12 k-points) to 64 s (20 k-points, spin-polarised) on 4 vCPUs (Intel Xeon), summing to 2.5 min.", "r²SCAN relaxation, 2 runs (20 atoms): 22 s (84 k-points, 2 steps) and 40 s (20 k-points, 8 steps) on 16 vCPUs (Intel Xeon).", "r²SCANh relaxation (20 atoms, 12 k-points, 6 steps): 17 min on 16 vCPUs (Intel Xeon).", "r²SCAN single point with band energies, 3 runs (20 atoms, 20 k-points): from 21 s (bands at 59 k-points) to 51 s (bands at 37 k-points) on 16 vCPUs (Intel Xeon), summing to 1.7 min.", "r²SCAN single point with band energies (20 atoms, 20 k-points, bands at 13 k-points): 26 s on 4 vCPUs (Intel Xeon).", "r²SCANh single point with band energies (20 atoms, 24 k-points, bands at 6 k-points): 5.8 min on 32 vCPUs (Intel Xeon).", "Together these used 8.6 vCPU-hours."]}}